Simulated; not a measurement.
{"formula": "AuTeI", "space_group": "P2_1/c", "property": "relaxed structure and ground state", "method": {"name": "B3LYP", "program": "dft", "in_general": "The crystal is relaxed with density functional theory in a plane-wave PAW code, using B3LYP, a hybrid functional that was fitted to molecules, with a fifth of exact exchange, with spin. DFT starts from a learned potential's guess (PET-MAD or PET-OMat) where that lies near the starting structure, and from the starting structure too where the guess goes far. A few collinear magnetic orders are tried wherever a moment survives, and the relaxation keeps the starting symmetry unless such an order lowers it. All this is at 0 K, for perfectly ordered crystals, without zero-point energy, spin–orbit coupling, a Hubbard U or long-range dispersion forces. Here r²SCAN relaxes each crystal first and searches its magnetic orders. B3LYP then relaxes it again on a coarser k-mesh, and its energy is corrected to the usual mesh by the change that r²SCAN shows between the two. In HSE06, where we tested it, that leaves an error of about 2 meV per atom in an insulator, and up to 20 in a metal. Where both functionals give a crystal no moments and a gap of over 0.15 eV, and r²SCAN shows that the coarser mesh displaces its structure, that is corrected in the same way.", "caveats": ["Spin–orbit coupling, which is left out, may narrow this gap. In our tests on 207 iodides, pooled over methods from PBE and r²SCAN to hybrids and G₀W₀, it took 0.2 eV off the gap in the median, and up to 0.5."]}, "caution": "Some of these results are doubtful; see the notes after them.", "values": {"volume_Å3_per_atom": 62.07, "density_g_per_cm3": 4.03, "formation_energy_eV_per_atom": -0.18, "band_gap_eV": 2.08, "least_direct_gap_eV": 2.08, "magnetic_order": "none"}, "structure": {"cell": {"a": 12.371, "b": 8.062, "c": 7.472, "beta": 91.68}, "sites": [["Au", "4e", 0.0291, 0.1322, 0.2581], ["Te", "4e", 0.0892, 0.6412, 0.9462], ["I", "4e", 0.1954, 0.0636, 0.0369]], "relaxed_in": "B3LYP", "starting_structure": "a measured one from the Crystallography Open Database", "before_relaxation": {"space_group": "P2_1/c", "cell": {"a": 7.313, "b": 7.624, "c": 7.255, "beta": 106.26}, "sites": [["Au", "4e", 0.0346, 0.1395, 0.263], ["Te", "4e", 0.172, 0.6301, 0.991], ["I", "4e", 0.3242, 0.0857, 0.1108]]}}, "measured": ["The calculation began from the structure of COD 1510182 (Fenner and Mootz, Journal of Solid State Chemistry, 1978, doi:10.1016/0022-4596(78)90028-2)."], "notes_on_the_results": {"notes": ["Relaxed AuTeI: space group P2_1/c, 12 atoms in the primitive cell, 62.07 Å³ per atom, 4.03 g/cm³", "Neighbours: Au has 3 Te (1 at 2.69, 1 at 2.71 and 1 at 2.77 Å) and 1 I at 2.73 Å [AuTe₃I square, angles 75 to 101°]. Te has 3 Au (1 at 2.69, 1 at 2.71 and 1 at 2.77 Å). I has 1 Au at 2.73 Å.", "The strongest bonds, judged by their lengths, form layers, and the shortest contact between those is I–I at 7.64 Å.", "DFT ends in this structure both from the starting structure and from a learned potential's guess.", "Formation energy: −0.180 eV per atom, from fcc Au (space group Fm-3m), trigonal Te (space group P3_121) and solid I₂ (space group Cmce).", "Magnetism: no moments.", "r²SCAN had relaxed the crystal to 35.15 Å³ per atom.", "Band gap (B3LYP): 2.08 eV, direct, at a point near k = (0.06, 0.41, 0). The valence bands are as high at a point near k = (0.42, 0.33, 0.28), to within 0.01 eV. Spin–orbit coupling, which is left out, may narrow this gap. In our tests on 207 iodides, pooled over methods from PBE and r²SCAN to hybrids and G₀W₀, it took 0.2 eV off the gap in the median, and up to 0.5. On this structure r²SCAN's gap is 1.33 eV, and direct. Here k is in the reciprocal axes of the conventional cell."], "on_the_method": {"caveats": ["Its layers, chains or molecules are all but unbound in this functional, so its volume probably depends on where the relaxation stopped."]}}, "run_times": {"this_calculation": ["r²SCAN single point, 3 runs (12 atoms): from 11 s (8 k-points) to 15 s (30 k-points, spin-polarised) on 4 vCPUs (AMD EPYC), summing to 41 s.", "r²SCAN single point (12 atoms, 64 k-points): 20 s on 16 vCPUs (AMD EPYC).", "r²SCAN relaxation, 2 runs (12 atoms): 23 s (3×3×3 k-mesh, 9 steps) and 24 s (96 k-points, 5 steps) on 16 vCPUs (AMD EPYC).", "r²SCAN relaxation, 2 runs (12 atoms, 16 k-points, 6 steps): 13 to 21 s each on 4 vCPUs (AMD EPYC).", "B3LYP relaxation, 3 runs (12 atoms): from 32 s (8 k-points, 2 steps) to 8.0 min (12 k-points, 19 steps) on 16 vCPUs, summing to 14 min.", "r²SCAN single point with band energies, 3 runs (12 atoms, 18 k-points): from 10 s (bands at 38 k-points) to 31 s (bands at 54 k-points) on 16 vCPUs, summing to 56 s.", "r²SCAN single point with band energies (12 atoms, 18 k-points, bands at 7 k-points): 43 s on 4 vCPUs (Intel Xeon).", "B3LYP single point with band energies (12 atoms, 18 k-points, bands at 3 k-points): 60 s on 32 vCPUs (Intel Xeon).", "Together these used 5.1 vCPU-hours."]}}